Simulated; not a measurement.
{"formula": "Na2Ca2(CO3)3", "space_group": "Amm2", "property": "band gap under pressure", "method": {"name": "r²SCAN, from cells of slightly less and more volume with the shape and atoms relaxed, at 0 K", "program": "dft", "known_error": "In our tests of r²SCAN on nine mostly stiff crystals without moments, the gap's dE/d ln V was on average 1.0 eV from the measured one and its dE/dP 7 meV per GPa, though a soft crystal's error per GPa can be many times that."}, "notes": ["The remaining notes are on the crystal's structure and ground state.", "The gap in r²SCAN is typically 20 to 30% too narrow, by our tests."], "values": {"gap_slope_with_pressure_meV_per_GPa": 53.6, "gap_slope_with_log_volume_eV": -3.56, "least_direct_gap_slope_with_log_volume_eV": -3.56, "hydrostatic_bulk_modulus_GPa": 66.4}, "measured": ["Measured: bulk modulus 56.6 GPa (single crystal, single-crystal X-ray diffraction to 14 GPa)."], "structure": {"cell": {"a": 4.945, "b": 11.005, "c": 7.072}, "sites": [["Na", "2a", 0, 0, 0], ["Na", "2b", 0.5, 0, 0.3114], ["Ca", "4d", 0, 0.2162, 0.3846], ["C", "2a", 0, 0, 0.6123], ["C", "4e", 0.5, 0.2051, 0.0576], ["O", "2a", 0, 0, 0.4273], ["O", "4d", 0, 0.1018, 0.6992], ["O", "4e", 0.5, 0.1957, 0.4636], ["O", "8f", 0.2735, 0.1547, 0.1023]], "relaxed_in": "r²SCAN", "starting_structure": "a measured one from the Crystallography Open Database"}, "ground_state": {"method": "r²SCAN", "program": "dft", "energy_above_hull_meV_per_atom": 0, "band_gap_eV": 5.44, "magnetic_order": "none"}, "notes_on_the_results": {"notes": ["With 2% less and more volume (steps of 0.02 in ln V), and the shape and atoms relaxed, the pressure changes by +1.39 and −1.26 GPa, which is a bulk modulus of 66.4 GPa. Each 1% of volume changes a by 0.23%, b by 0.25% and c by 0.52%.", "The r²SCAN gap changes by +71 meV when squeezed and by −71 meV when stretched, so dE/d ln V is −3.56 eV and dE/dP is 53.6 meV per GPa.", "The gap stays direct, so the least direct gap has nearly the same slope."]}, "run_times": {"this_property": ["r²SCAN relaxation in a fixed cell, 8 runs (16 atoms, 192 k-points): from 11 s (3 steps) to 20 s (5 steps) on 16 vCPUs (AMD EPYC), summing to 2.0 min.", "r²SCAN single point with band energies, 3 runs (16 atoms, bands at 46 k-points): from 18 s to 24 s (both of those: 48 k-points) on 4 vCPUs (AMD EPYC), summing to 66 s.", "Together these used 37 vCPU-minutes."]}}